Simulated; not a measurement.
{"formula": "Cs3InCr2Cl9", "space_group": "P-3m1", "property": "magnetic ground state among collinear orders", "method": {"name": "r²SCAN+U+rVV10 (U = 1 eV on Cr)", "program": "dft", "known_error": "On oxides and halides with a U in our tests, it told rightly whether a magnet has a net moment or is an antiferromagnet in 158 of 184, missed measured ordered moments by 0.3 μB on average, and gave an order to 10 of 11 that really have none. Its competing phases and elements may have used any of our builds. Put on one zero, their energies agreed within 0.13 meV per atom in nine of ten, but about one magnetic run in fifty ended in another state."}, "notes": ["The moments are spins alone, and a site's is that within a sphere whose radius is about 0.4 of its atom's shortest bond."], "caution": "Some of these results are doubtful; see the notes after them.", "structure": {"cell": {"a": 7.241, "c": 8.886}, "sites": [["Cs", "1a", 0, 0, 0], ["Cs", "2d", "1/3", "2/3", 0.3325], ["In", "1b", 0, 0, 0.5], ["Cr", "2d", "1/3", "2/3", 0.8433], ["Cl", "3e", 0.5, 0, 0], ["Cl", "6i", 0.1739, 0.8261, 0.6773]], "relaxed_in": "r²SCAN+U+rVV10 (U = 1 eV on Cr)", "starting_structure": "a calculated one from the Alexandria database"}, "values": {"magnetic_order": "antiferromagnetic", "kind_of_order_is_decided_in_this_method": true, "net_moment_μB_per_formula_unit": 0.0, "site_moments_μB": {"Cr": [3.57, -3.57]}, "list_of_orders": [{"order": "the ground state's order (spins opposed in none of the Cr–Cr pairs at 5.02 Å and all at 7.40 Å)", "energy_meV_per_magnetic_atom": -106}, {"order": "spins opposed in 1/3 of the Cr–Cr pairs at 5.02 Å and 1/3 at 7.40 Å", "energy_meV_per_magnetic_atom": -35}, {"order": "parallel spins", "energy_meV_per_magnetic_atom": 0}, {"order": "spins opposed in 2/3 of the Cr–Cr pairs at 5.02 Å and 2/3 at 7.40 Å", "energy_meV_per_magnetic_atom": 24}, {"order": "spins opposed in all of the Cr–Cr pairs at 5.02 Å and all at 7.40 Å", "energy_meV_per_magnetic_atom": 59}]}, "ground_state": {"method": "r²SCAN+U+rVV10", "program": "dft", "energy_above_hull_meV_per_atom": 34}, "notes_on_the_results": {"notes": ["By their coarse meshes of k-points, the list's energies can be several meV off.", "Spins are parallel out to 7.24 Å, and opposed in all of the Cr–Cr pairs at 7.40 Å and in none at 8.81 Å. The spins form (001) layers 2.8 to 6.1 Å apart, two up and two down. The pairs that Cl bridges at over 140° are Cr–Cl–Cr at 5.02 Å (180°), all parallel.", "This is the lowest state found from 16 collinear starts. The list's distances and energies, per Cr, are from rougher runs with fewer k-points, on one structure close to the final one. With the two compared states relaxed and with the full k-points, this state lies 81 meV per Cr below parallel spins. The list leaves out further states, from +147 up.", "The electrons with a U may settle in several states, and this is the lowest that a search found in this cell.", "The crystal comes out as a metal with its U, which suits insulators: a U favours moments, and an order of charges or orbitals that would open a gap can be missed."]}}